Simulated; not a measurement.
{"material": "Zr₅Pb₃ on β-Ga₂O₃(100)", "family": "contacts to zinc oxide and gallium oxide", "design": {"semiconductor": "beta-Ga2O3", "face": "(100)", "contact": "Zr5Pb3"}, "name": "Zr₅Pb₃ on β-Ga₂O₃(100)", "semiconductor": "beta-Ga2O3", "semiconductor_face": "(100)", "contact": "Zr5Pb3", "contact_structure": "relaxed from COD 1522609", "contact_space_group": "P6_3/mcm", "spin": "none, so any magnetic order is left out", "terminating_element": null, "segregated_element": null, "method": "Periodic cells of alternating semiconductor and contact, each with two interfaces and its own orientation of the contact, which takes the strain. The learned potential PET-MAD chose each cell's endings and arrangement. The DFT code then relaxed all but the semiconductor's middle in r²SCAN (PAW, 480 eV). A barrier joins r²SCAN's Fermi level to the bulk's HSE06 band edges through the electrostatic potential in that middle. It and the interface energy are means of the cell's two interfaces. The interface energy is against the bulk semiconductor and the strained contact, whose strain energy is the learned potential's, at the chemical potentials given, which are in the middle of any range that is left free, and against the pure element for any added atoms. That with no reservoir has each cell at the potentials that favour it least, of those that the two crystals allow. A relaxation has settled once its forces are under 0.12 eV/Å and the next step promises under 0.03 eV, or once they are under 0.35 eV/Å and two steps have gained under 0.03 eV.", "check_against_measurements": {"summary": "This method failed its comparison with measurements on such contacts. Against published electron barriers of 28 contacts on ZnO and β-Ga₂O₃, it was 0.57 eV off (root mean square), and 0.28 eV too low on average. The difference between two contacts was 0.75 eV off, which is worse than the 0.25 eV of predicting none, as it makes barriers vary with the metal far more than measured ones do. Compounds and interface energies are unchecked. That comparison came before the search was made to favour stoichiometric faces, and a rerun of most of its cases was still worse than predicting none. The calculated gaps of ZnO and β-Ga₂O₃ are only 2.50 and 4.19 eV, against a measured 3.35 (as quoted in Allen's thesis, University of Canterbury, 2008) and 4.88 (as quoted by Mock et al., Physical Review B 96, 245205, 2017), so hole barriers are probably too low. So these values are this method's, and aren't known to be a real contact's.", "properties": {}}, "notes": ["every interface is clean and at 0 K; the search lets the outer 3 to 4 Å of each crystal mix, which for a reactive metal can take up most or all of the contact, as that may be only 11 Å thick", "the search is short and can miss the lowest arrangement, and the barriers have no image lowering or band bending", "the k-mesh is shifted to leave out the zone's centre, so states at a band's very edge aren't sampled; a negative barrier means that the Fermi level lies in the band, and its size is rough", "in choosing the cells, any more or less O than a stoichiometric face has was priced at whichever end of the semiconductor's range of chemical potentials favours it least"], "caution": "Some of these results are doubtful; see the notes after them.", "electron_barrier_eV": 0.23, "hole_barrier_eV": 3.95, "hse06_band_gap_eV": 4.19, "interface_energy_J_per_m2": -2.64, "interface_energy_with_no_reservoir_J_per_m2": -1.07, "values_are": "means over the cells", "cells_without_a_result": 0, "barrier_standard_error_eV": 0.34, "barrier_standard_error_is": "from the difference between a cell's two interfaces", "chemical_potentials_against_the_elements_eV": {"Ga": -2.61, "O": -1.74, "Zr": -0.31, "Pb": -0.51}, "cells": [{"contact_face": "(10-10)", "contact_strains_percent": [5.7, -1.0], "area_angstrom2": 52.9, "formula": "Ga51O82Pb11Zr21", "electron_barrier_eV": 0.23, "hole_barrier_eV": 3.95, "interface_energy_J_per_m2": -2.64, "rough_electron_barriers_at_the_semiconductors_upper_and_lower_faces_from_the_field_in_its_middle_eV": [0.57, -0.11], "k_mesh": [6, 4, 1], "largest_force_eV_per_angstrom": 0.057, "relaxation_settled": true, "thickest_mixed_layer_angstrom": 2.6, "contact_atoms": 32, "contact_atoms_over_3.6_angstrom_from_the_semiconductors": 12, "structure_from_the_learned_potential": {"lattice_angstrom": [[0.0, 5.808, 0.0], [-9.115, 0.0, 0.0], [-2.408, -0.461, 41.539]], "species": ["Pb", "Pb", "Zr", "Zr", "Zr", "Zr", "O", "O", "O", "Ga", "Pb", "Pb", "Zr", "Zr", "Zr", "O", "Ga", "O", "O", "O", "O", "O", "O", "O", "Ga", "O", "Ga", "Ga", "Ga", "Ga", "Ga", "O", "O", "O", "O", "O", "O", "Ga", "Ga", "Ga", "Ga", "Ga", "Ga", "O", "O", "O", "O", "O", "O", "O", "O", "O", "O", "O", "O", "Ga", "Ga", "Ga", "Ga", "Ga", "Ga", "O", "O", "O", "O", "O", "O", "Ga", "Ga", "Ga", "Ga", "Ga", "Ga", "O", "O", "O", "O", "O", "O", "O", "O", "O", "O", "O", "O", "Ga", "Ga", "Ga", "Ga", "Ga", "Ga", "O", "O", "O", "O", "O", "O", "Ga", "Ga", "Ga", "Ga", "Ga", "Ga", "O", "O", "O", "O", "O", "O", "O", "O", "O", "O", "O", "O", "Ga", "Ga", "Ga", "Ga", "Ga", "Ga", "O", "O", "O", "O", "O", "O", "Ga", "Ga", "Ga", "Ga", "Ga", "Ga", "O", "O", "O", "O", "O", "O", "O", "O", "O", "Zr", "O", "Zr", "Zr", "Zr", "Pb", "Ga", "Pb", "Pb", "Zr", "Zr", "Zr", "Zr", "Zr", "Zr", "Pb", "Pb", "Zr", "Zr", "Zr", "Zr", "Pb", "Pb"], "cartesian_positions_angstrom": [[-1.422, 3.19, -17.693], [-5.328, 0.14, -17.82], [-7.822, 4.422, -17.126], [-8.159, 1.48, -16.814], [-4.208, 3.01, -16.525], [-2.303, 0.242, -16.404], [-0.702, 1.331, -15.41], [-3.379, 4.58, -15.359], [-3.276, 1.653, -15.104], [-6.3, 0.107, -15.057], [-6.641, 3.124, -14.742], [-0.067, 4.858, -14.3], [-1.579, 1.606, -13.491], [-4.227, 4.519, -13.52], [-4.642, 1.57, -13.347], [-3.028, 0.222, -12.929], [-7.646, 1.142, -12.893], [-9.042, 2.625, -12.836], [-2.991, 2.976, -12.838], [-4.593, 4.302, -11.131], [-4.663, 1.684, -11.137], [-1.528, 1.609, -11.088], [-7.564, 4.216, -10.956], [-7.558, 1.573, -10.948], [-0.006, 2.994, -10.893], [-1.482, 4.241, -10.921], [-2.968, 3.024, -10.841], [-6.098, 3.007, -10.73], [-4.561, 0.086, -10.099], [-1.522, 0.056, -10.058], [-7.59, -0.03, -9.94], [-3.066, 0.084, -9.065], [-6.029, 0.044, -9.012], [-0.02, 0.079, -9.002], [-3.067, 2.898, -8.954], [-9.105, 2.879, -8.952], [-6.055, 2.895, -8.872], [-1.516, 2.929, -7.905], [-7.616, 2.917, -7.85], [-4.535, 2.933, -7.815], [-3.036, 5.764, -7.055], [-0.014, 5.753, -7.043], [-6.067, 5.749, -7.032], [-7.597, 4.555, -7.056], [-1.532, 4.544, -7.059], [-4.543, 4.551, -6.998], [-1.531, 1.352, -6.925], [-7.591, 1.334, -6.908], [-4.547, 1.339, -6.898], [-3.028, 0.152, -5.079], [-0.006, 0.148, -5.085], [-6.079, 0.15, -5.075], [-3.038, 2.77, -4.931], [0.0, 2.77, -4.931], [-6.076, 2.77, -4.931], [-1.519, 1.561, -4.864], [-7.596, 1.561, -4.864], [-4.557, 1.561, -4.864], [-3.038, 4.38, -4.054], [0.0, 4.38, -4.054], [-6.076, 4.38, -4.054], [-1.519, 4.423, -3.02], [-7.596, 4.423, -3.02], [-4.557, 4.423, -3.02], [-1.519, 1.426, -2.931], [-7.596, 1.426, -2.931], [-4.557, 1.426, -2.931], [0.0, 1.469, -1.897], [-6.076, 1.469, -1.897], [-3.038, 1.469, -1.897], [-1.519, 4.288, -1.087], [-7.596, 4.288, -1.087], [-4.557, 4.288, -1.087], [0.0, 3.079, -1.02], [-6.076, 3.079, -1.02], [-3.038, 3.079, -1.02], [0.0, 5.69, -0.913], [-6.076, 5.69, -0.913], [-3.038, 5.69, -0.913], [-1.519, 4.504, 0.913], [-7.596, 4.504, 0.913], [-4.557, 4.504, 0.913], [-1.519, 1.308, 1.02], [-7.596, 1.308, 1.02], [-4.557, 1.308, 1.02], [0.0, 0.099, 1.087], [-6.076, 0.099, 1.087], [-3.038, 0.099, 1.087], [-1.519, 2.918, 1.897], [-7.596, 2.918, 1.897], [-4.557, 2.918, 1.897], [0.0, 2.961, 2.931], [-6.076, 2.961, 2.931], [-3.038, 2.961, 2.931], [0.0, 5.772, 3.02], [-6.076, 5.772, 3.02], [-3.038, 5.772, 3.02], [-7.596, 0.006, 4.054], [-4.557, 0.006, 4.054], [-1.519, 0.006, 4.054], [0.0, 2.826, 4.864], [-6.076, 2.826, 4.864], [-3.038, 2.826, 4.864], [-7.596, 1.616, 4.931], [-4.557, 1.616, 4.931], [-1.519, 1.616, 4.931], [-7.592, 4.234, 5.071], [-4.546, 4.235, 5.07], [-1.534, 4.238, 5.074], [0.001, 3.05, 6.883], [-6.063, 3.039, 6.888], [-3.052, 3.04, 6.918], [-6.062, 5.644, 6.992], [0.007, 5.642, 6.991], [-3.064, 5.63, 7.083], [-1.517, 4.446, 7.033], [-7.587, 4.44, 7.052], [-4.575, 4.421, 7.054], [-0.009, 1.458, 7.814], [-6.05, 1.448, 7.828], [-3.043, 1.464, 7.884], [-7.583, 1.485, 8.835], [-1.506, 1.472, 8.897], [-4.572, 1.522, 8.958], [-7.561, 4.304, 9.022], [-1.494, 4.316, 8.983], [-4.635, 4.302, 9.078], [-3.037, 4.403, 9.929], [-9.095, 4.31, 10.022], [-6.123, 4.323, 10.166], [-7.639, 1.412, 10.702], [-1.419, 1.372, 10.816], [-4.546, 1.296, 10.843], [-9.092, 2.695, 10.92], [-2.979, 0.162, 10.93], [-6.127, 0.198, 10.971], [-9.064, 0.106, 10.977], [-2.995, 2.824, 10.984], [-6.308, 2.788, 11.308], [-4.465, 1.573, 12.817], [-1.395, 1.777, 12.885], [-4.672, 4.209, 12.827], [-2.83, 3.21, 13.043], [-2.315, 5.037, 13.767], [-5.982, 2.84, 13.608], [-4.356, 5.762, 14.117], [-1.204, 0.768, 14.554], [-7.414, 5.59, 14.693], [-3.525, 2.457, 15.63], [-8.423, 2.67, 16.424], [-2.822, 5.45, 16.85], [-5.604, 4.061, 16.862], [-5.671, 1.163, 16.959], [-1.947, 2.558, 18.033], [-9.029, 5.552, 17.674], [-7.901, 2.579, 19.398], [-3.544, 5.498, 19.626], [-4.664, 2.596, 19.467], [-6.692, 5.487, 19.46], [-2.252, 2.587, 21.222], [-9.371, 5.435, 20.93], [-5.763, 4.039, 21.947], [-5.712, 1.148, 22.03], [-2.932, 5.504, 22.435], [-8.567, 2.504, 22.314]]}, "structure_relaxed_in_r2scan": {"lattice_angstrom": [[0.0, 5.808, 0.0], [-9.115, 0.0, 0.0], [-2.203, -0.422, 41.561]], "species": ["Pb", "Pb", "Zr", "Zr", "Zr", "Zr", "O", "O", "O", "Ga", "Pb", "Pb", "Zr", "Zr", "Zr", "O", "Ga", "O", "O", "O", "O", "O", "O", "O", "Ga", "O", "Ga", "Ga", "Ga", "Ga", "Ga", "O", "O", "O", "O", "O", "O", "Ga", "Ga", "Ga", "Ga", "Ga", "Ga", "O", "O", "O", "O", "O", "O", "O", "O", "O", "O", "O", "O", "Ga", "Ga", "Ga", "Ga", "Ga", "Ga", "O", "O", "O", "O", "O", "O", "Ga", "Ga", "Ga", "Ga", "Ga", "Ga", "O", "O", "O", "O", "O", "O", "O", "O", "O", "O", "O", "O", "Ga", "Ga", "Ga", "Ga", "Ga", "Ga", "O", "O", "O", "O", "O", "O", "Ga", "Ga", "Ga", "Ga", "Ga", "Ga", "O", "O", "O", "O", "O", "O", "O", "O", "O", "O", "O", "O", "Ga", "Ga", "Ga", "Ga", "Ga", "Ga", "O", "O", "O", "O", "O", "O", "Ga", "Ga", "Ga", "Ga", "Ga", "Ga", "O", "O", "O", "O", "O", "O", "O", "O", "O", "Zr", "O", "Zr", "Zr", "Zr", "Pb", "Ga", "Pb", "Pb", "Zr", "Zr", "Zr", "Zr", "Zr", "Zr", "Pb", "Pb", "Zr", "Zr", "Zr", "Zr", "Pb", "Pb"], "cartesian_positions_angstrom": [[-1.557, 3.137, -17.745], [-5.477, 0.122, -17.819], [-8.009, 4.377, -17.078], [-8.271, 1.438, -16.786], [-4.249, 3.017, -16.43], [-2.375, 0.181, -16.39], [-0.799, 1.262, -15.386], [-3.443, 4.566, -15.323], [-3.344, 1.632, -15.109], [-6.392, 0.105, -14.984], [-6.684, 3.089, -14.788], [-0.029, 4.862, -14.261], [-1.671, 1.595, -13.477], [-4.369, 4.517, -13.455], [-4.68, 1.57, -13.292], [-2.994, 0.181, -12.908], [-7.603, 1.177, -12.874], [-9.062, 2.558, -12.803], [-2.986, 3.006, -12.805], [-4.575, 4.318, -11.045], [-4.608, 1.682, -11.03], [-1.545, 1.608, -11.01], [-7.588, 4.196, -10.894], [-7.576, 1.557, -10.902], [-0.01, 2.964, -10.884], [-1.476, 4.225, -10.856], [-2.974, 3.02, -10.829], [-6.089, 3.005, -10.795], [-4.555, 0.088, -10.038], [-1.524, 0.045, -10.03], [-7.595, -0.04, -9.93], [-3.054, 0.075, -8.993], [-6.042, 0.048, -8.962], [-0.02, 0.062, -8.956], [-3.061, 2.91, -8.906], [-9.11, 2.871, -8.906], [-6.059, 2.909, -8.883], [-1.517, 2.93, -7.882], [-7.602, 2.917, -7.863], [-4.552, 2.936, -7.827], [-3.036, 5.751, -7.043], [-0.009, 5.741, -7.033], [-6.071, 5.741, -7.024], [-7.595, 4.534, -6.989], [-1.528, 4.531, -6.981], [-4.55, 4.538, -6.947], [-1.529, 1.348, -6.878], [-7.588, 1.338, -6.871], [-4.556, 1.343, -6.865], [-3.034, 0.16, -5.041], [-0.001, 0.157, -5.047], [-6.079, 0.158, -5.039], [-3.038, 2.77, -4.931], [0.0, 2.77, -4.931], [-6.076, 2.77, -4.931], [-1.519, 1.561, -4.864], [-7.596, 1.561, -4.864], [-4.557, 1.561, -4.864], [-3.038, 4.38, -4.054], [0.0, 4.38, -4.054], [-6.076, 4.38, -4.054], [-1.519, 4.423, -3.02], [-7.596, 4.423, -3.02], [-4.557, 4.423, -3.02], [-1.519, 1.426, -2.931], [-7.596, 1.426, -2.931], [-4.557, 1.426, -2.931], [0.0, 1.469, -1.897], [-6.076, 1.469, -1.897], [-3.038, 1.469, -1.897], [-1.519, 4.288, -1.087], [-7.596, 4.288, -1.087], [-4.557, 4.288, -1.087], [0.0, 3.079, -1.02], [-6.076, 3.079, -1.02], [-3.038, 3.079, -1.02], [0.0, 5.69, -0.913], [-6.076, 5.69, -0.913], [-3.038, 5.69, -0.913], [-1.519, 4.504, 0.913], [-7.596, 4.504, 0.913], [-4.557, 4.504, 0.913], [-1.519, 1.308, 1.02], [-7.596, 1.308, 1.02], [-4.557, 1.308, 1.02], [0.0, 0.099, 1.087], [-6.076, 0.099, 1.087], [-3.038, 0.099, 1.087], [-1.519, 2.918, 1.897], [-7.596, 2.918, 1.897], [-4.557, 2.918, 1.897], [0.0, 2.961, 2.931], [-6.076, 2.961, 2.931], [-3.038, 2.961, 2.931], [0.0, 5.772, 3.02], [-6.076, 5.772, 3.02], [-3.038, 5.772, 3.02], [-7.596, 0.006, 4.054], [-4.557, 0.006, 4.054], [-1.519, 0.006, 4.054], [0.0, 2.826, 4.864], [-6.076, 2.826, 4.864], [-3.038, 2.826, 4.864], [-7.596, 1.616, 4.931], [-4.557, 1.616, 4.931], [-1.519, 1.616, 4.931], [-7.595, 4.224, 5.033], [-4.546, 4.224, 5.032], [-1.534, 4.227, 5.034], [-0.011, 3.048, 6.852], [-6.064, 3.041, 6.854], [-3.047, 3.038, 6.882], [-6.063, 5.646, 6.929], [-0.008, 5.645, 6.933], [-3.053, 5.653, 7.008], [-1.525, 4.446, 7.036], [-7.592, 4.449, 7.044], [-4.564, 4.433, 7.05], [-0.029, 1.449, 7.803], [-6.049, 1.441, 7.81], [-3.049, 1.461, 7.897], [-7.595, 1.452, 8.776], [-1.51, 1.485, 8.887], [-4.579, 1.506, 8.918], [-7.573, 4.309, 8.965], [-1.507, 4.336, 8.968], [-4.597, 4.319, 9.006], [-3.043, 4.445, 9.96], [-9.094, 4.309, 10.009], [-6.1, 4.291, 10.095], [-7.62, 1.394, 10.657], [-1.433, 1.397, 10.849], [-4.641, 1.373, 10.875], [-9.061, 2.688, 10.877], [-3.03, 0.233, 10.892], [-6.146, 0.14, 10.919], [-9.078, 0.114, 10.926], [-3.003, 2.873, 10.999], [-6.176, 2.682, 11.044], [-4.509, 1.537, 12.887], [-1.411, 1.737, 12.856], [-4.733, 4.151, 12.972], [-2.876, 3.142, 13.097], [-2.268, 4.981, 13.737], [-5.863, 2.778, 14.045], [-4.274, 5.733, 14.178], [-1.125, 0.705, 14.524], [-7.336, 5.591, 14.932], [-3.392, 2.417, 15.718], [-8.232, 2.627, 16.4], [-2.713, 5.483, 16.896], [-5.449, 4.066, 17.008], [-5.501, 1.162, 17.076], [-1.802, 2.546, 18.109], [-8.927, 5.557, 17.684], [-7.868, 2.606, 19.406], [-3.461, 5.536, 19.682], [-4.563, 2.625, 19.548], [-6.652, 5.507, 19.522], [-2.13, 2.615, 21.274], [-9.393, 5.445, 20.894], [-5.693, 4.062, 22.007], [-5.667, 1.147, 22.037], [-2.909, 5.525, 22.512], [-8.458, 2.54, 22.378]]}}], "notes_on_the_results": {"notes": ["in cell 1 one or more of the contact's atoms have at least four O neighbours, as in their oxide, which the mixed layer's thickness can miss; the barrier is that of this reacted interface", "in cell 1 the two interfaces together hold much more O than the semiconductor's formula gives, as the search could add and remove atoms; a real contact with less O to draw on could have another barrier", "at electron barriers under 0.31 eV the Fermi level is inside r²SCAN's own conduction band, whose electrons may hold the barrier up", "in its cell the two crystals have mixed, so the interface isn't abrupt: the barrier there is that of the mixed layer found, and not of the contact's own crystal and face, and the interface energy includes the heat of that reaction, as far as this thin cell and short search let it go", "the search could add or remove atoms at the chemical potentials given, as if from a reservoir, and the interface energy includes what that gained; had the two crystals been their only source, with pure elements left over, the same cells would give −1.07 J/m², or less if those elements reacted in turn", "the valence edge is the highest level on the k-mesh, without spin–orbit coupling, so the gap and the hole barrier may be a little over this method's converged values"]}, "run_times": ["structure search with the learned potential PET-MAD (165 atoms): 582 s on 16 vCPUs (Intel Xeon).", "r²SCAN relaxation (165 atoms): 307 s on 16 vCPUs (AMD EPYC).", "r²SCAN single point (165 atoms): 927 s on 16 vCPUs (AMD EPYC)."]}